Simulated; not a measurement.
{"formula": "Li3Mg2RuO6", "space_group": "C2/m", "property": "orbital make-up of the electronic states", "method": {"name": "r²SCAN, with Löwdin's projections of the states", "program": "our DFT code", "known_error": "In our tests on 61 crystals, our DFT code and VASP agreed within 0.05 eV on a centre and 1 point on a share nine times in ten, but another choice of orbitals often changes a share by 10 to 60% of itself, and typically moves a centre by 0.1 eV, or by 0.3 for an early metal's d and 0.7 for a metal's p."}, "notes": ["Our DFT code projects the states on free atoms' orbitals, made orthogonal by Löwdin's method, and our own script averages over energy, so counts and shares are approximate.", "A shell's centre is the mean energy of the middle 80% of its filled states, over all its element's atoms, and its marks are the means around their 10% and 90% points. Its count includes its share of the bonds, so a formally empty shell has one too.", "What a shell has below the lowest energy that is counted, as in the 2s bands of N, O and F, is left out, so its count can be short.", "Energies are from the valence-band top, and states are counted down to −12 eV. A shell may have gaps between its marks, so its centre is a mean and needn't be a level. Weight in a distant band can pull a mark far out, and the centre too.", "The shares of the highest filled and the lowest empty state are means over any states that are degenerate with them. Those within 0.3 eV can differ, since a flatter band nearby can outweigh that state.", "The rest of the states lies in shells that aren't named, such as most elements' outer s, or in no orbital, as between the atoms. Most metals' empty p shells aren't projected on, so their neighbours' counts and shares take in part of that weight.", "The remaining notes are on the crystal's structure and ground state.", "A non-collinear magnetic order, of which none was calculated, may be lower.", "r²SCAN can choose the wrong magnetic order, or give one to a crystal that really has none."], "caution": "The crystal's structure or ground state is in some doubt; see the notes after the results.", "values": {"filled_shells": {"Ru 4d": {"electrons_per_atom": 5.6, "centre_eV": -4.21, "lower_mark_eV": -5.9, "upper_mark_eV": -0.3}, "O 2p": {"electrons_per_atom": 5.2, "centre_eV": -2.67, "lower_mark_eV": -5.2, "upper_mark_eV": -1.0}}, "shares_within_0.3_eV_of_the_valence_band_top_percent": {"O 2p": 60, "Ru 4d": 36, "the rest": 4}, "shares_within_0.3_eV_of_the_conduction_band_bottom_percent": {"Ru 4d": 64, "O 2p": 32, "the rest": 4}, "shares_of_the_highest_filled_state_percent": {"O 2p": 62, "Ru 4d": 35, "the rest": 3}, "shares_of_the_lowest_empty_state_percent": {"Ru 4d": 66, "O 2p": 27, "the rest": 6}}, "structure": {"cell": {"a": 5.128, "b": 8.882, "c": 5.101, "beta": 109.62}, "sites": [["Li", "2a", 0, 0, 0], ["Li", "4g", 0, 0.3383, 0], ["Mg", "4h", 0, 0.1669, 0.5], ["Ru", "2d", 0, 0.5, 0.5], ["O", "4i", 0.2585, 0, 0.7282], ["O", "8j", 0.2351, 0.3413, 0.7308]], "relaxed_in": "r²SCAN", "starting_structure": "a calculated one from the Alexandria database"}, "ground_state": {"method": "r²SCAN", "program": "our DFT code", "energy_above_hull_meV_per_atom": 0, "magnetic_order": "antiferromagnetic"}, "notes_on_the_results": {"notes": ["The remaining notes are on the crystal's structure and ground state.", "Without a U, the gap in r²SCAN of a compound with moments on an open d shell can be several times too narrow.", "The ground state leaves out spin–orbit coupling, which is strong on Ru, and can change or remove the moments, and with them the order and any gap."]}, "run_times": {"this_property": ["Our DFT code, r²SCAN single point with density of states (24 atoms, 80 k-points, 891-point k-mesh for the density of states, spin-polarised): 28 s on 16 vCPUs (AMD EPYC)."]}}